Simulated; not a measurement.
{"formula": "Sr2CoTeO6", "space_group": "P2_1/c", "property": "refractive index and optical absorption", "method": {"name": "r²SCAN+U by independent particles, moved to HSE06's gap, without excitons, local fields, phonons or spin–orbit coupling", "program": "dft", "known_error": "We have no test on magnets, and in our tests on 54 other crystals with direct gaps over 1.2 eV, it missed the refractive index measured below the gap by 3% on average."}, "notes": ["In a magnet one shift for all transitions is crude, and those within an ion's own shell, which colour many such crystals, are missing. If p, d or f levels of Te form a band edge, spin–orbit coupling mixes them, which can brighten a weak or forbidden transition, though not one that parity forbids.", "The onsets share the error of HSE06's gap. In our tests on 44 magnetic insulators of 3d metals, HSE06 missed the measured gap, mostly an edge of absorption, by 0.7 eV on average, and was usually too wide.", "The remaining notes are on the crystal's structure and ground state.", "In our tests on oxides, the gap in r²SCAN with a U missed measured ones by 0.5 eV on average, and was about as often too wide as too narrow.", "r²SCAN+U can choose the wrong magnetic order, or give one to a crystal that really has none."], "values": {"refractive_index_at_long_wavelengths": 1.95, "electronic_permittivity": 3.81, "refractive_index_at_589_nm": 1.99, "refractive_index_at_589_nm_by_polarisation": {"at 11° from b": 1.99, "nearly perpendicular to the ab plane": 1.99, "at 13° from a": 2.0}, "birefringence_at_long_wavelengths": 0.011, "birefringence_at_589_nm": 0.011, "abbe_number": 31, "onset_of_direct_absorption_at_1_per_μm_eV": 4.21, "onset_above_band_gap_eV": 0.96, "onset_of_direct_absorption_at_10_per_μm_eV": 4.79, "direct_absorption_at_589_nm_per_μm": 0, "efficiency_of_an_ideal_solar_cell_0.5_μm_thick_by_direct_absorption_percent": 0.2}, "structure": {"cell": {"a": 5.655, "b": 5.623, "c": 9.742, "beta": 125.37}, "sites": [["Sr", "4e", 0.2533, 0.0152, 0.7503], ["Co", "2a", 0, 0, 0], ["Te", "2d", 0.5, 0, 0.5], ["O", "4e", 0.2046, 0.0064, 0.2609], ["O", "4e", 0.2689, 0.7173, 0.0293], ["O", "4e", 0.3145, 0.2373, 0.0295]], "relaxed_in": "r²SCAN+U (U = 2.3 eV on Co)", "starting_structure": "a calculated one from the Materials Project"}, "ground_state": {"method": "r²SCAN+U", "program": "dft", "energy_above_hull_meV_per_atom": 0, "magnetic_order": "antiferromagnetic"}, "notes_on_the_results": {"notes": ["Every transition is moved up by 0.77 eV, which makes the least direct gap 3.25 eV, as in HSE06. That is also its band gap.", "The transition across r²SCAN+U's least direct gap is forbidden or nearly so: its Kane energy 2|p|²/m is under 0.01 eV. The first transition at that point whose mean Kane energy is 1 eV or more lies 1.37 eV higher.", "Direct absorption that is under 1 per μm, but can still matter in a thick piece, begins at the least direct gap of 3.25 eV.", "The polarisations' onsets lie close together: their spread, from where one reaches 1 per μm to where all do, is 0.07 eV.", "Up to 10 eV, the mean ε₂, smoothed, has a peak of 2.7 at 5.3 eV."]}, "run_times": {"this_property": ["HSE06 single point (40 atoms, 16 k-points, spin-polarised): 13 min on 32 vCPUs (AMD EPYC).", "r²SCAN+U single point with independent-particle optics, 2 runs (40 atoms, 96 k-points, spin-polarised): 3.8 min (1 k-point for the optics, 115 empty bands) and 2.0 h (172 empty bands) on 16 vCPUs (AMD EPYC).", "Together these used 40 vCPU-hours."]}}